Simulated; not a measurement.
{"formula": "Zr5O2N", "space_group": "C2/c", "property": "band gap", "method": {"name": "HSE06, without phonons or spin–orbit coupling", "program": "dft", "known_error": "In our tests HSE06 closed several narrow gaps, of up to 0.3 eV, and an optical one of 0.75 eV. A zero can also be false where the real crystal has a lower symmetry."}, "notes": ["The calculation keeps the crystal's symmetry, so it could miss a gap that needs orbitals or charges to order, or atoms to pair."], "structure": {"cell": {"a": 10.95, "b": 5.625, "c": 8.357, "beta": 110.89}, "sites": [["Zr", "4e", 0, 0.1672, 0.25], ["Zr", "8f", 0.0981, 0.3249, 0.9452], ["Zr", "8f", 0.2026, 0.163, 0.6482], ["O", "8f", 0.1005, 0.4988, 0.19], ["N", "4a", 0, 0, 0]], "relaxed_in": "r²SCAN", "starting_structure": "a calculated one from the Alexandria database"}, "values": {"band_gap_eV": 0.0}, "ground_state": {"method": "r²SCAN", "program": "dft", "energy_above_hull_meV_per_atom": 51, "band_gap_eV": 0.0, "magnetic_order": "none"}, "run_times": {"this_property": ["HSE06 single point with band energies (16 atoms, 75 k-points, bands at 11 k-points): 5.4 min on 16 vCPUs (AMD EPYC)."]}}